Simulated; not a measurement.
{"formula": "CrNbS5", "space_group": "P2_1/m", "property": "relaxed structure and formation energy", "method": {"name": "r²SCAN+rVV10", "program": "dft", "known_error": "On layered crystals in our tests, it missed measured formation enthalpies by 0.08 eV per atom and volumes by 1.9% on average. Its competing phases and elements may have used any of our builds. Put on one zero, their energies agreed within 0.13 meV per atom in nine of ten, but about one magnetic run in fifty ended in another state."}, "notes": ["A learned potential took the relaxation's first steps, and DFT finished it. No distortion of lower symmetry was looked for, except any that an order of spins or orbitals brings, so the crystal may be unstable against one.", "The hull is built from a list of measured and predicted phases of these elements, in the same method. Most of those were relaxed by a learned potential and then loosely by DFT, which in a few left the potential's cell as it was.", "In our tests the cohesive energies of 22 transition metals missed by 0.4 eV per atom on average, and a compound carries its elements' errors in proportion.", "The states at the Fermi level are averaged over about 0.1 eV.", "A label such as S1 counts that element's sites, in the structure's order.", "The formation energy is relative to antiferromagnetic bcc Cr, bcc Nb and orthorhombic S₈.", "Our list of phases has no other structure of this formula, so none was compared.", "Without a U, r²SCAN+rVV10 can turn an insulating sulfide or selenide with moments into a metal, as r²SCAN did GaV₄S₈ in our tests, though most such metals had no gap in HSE06 either.", "r²SCAN+rVV10 can give a metal moments that are too large, or that the real one lacks, and can choose the wrong order."], "caution": "Some of these results are doubtful; see the notes after them.", "structure": {"cell": {"a": 8.683, "b": 3.394, "c": 9.926, "beta": 116.26}, "sites": [["Cr", "2e", 0.0752, 0.25, 0.3981], ["Nb", "2e", 0.7699, 0.25, 0.86], ["S", "2e", 0.0153, 0.25, 0.1344], ["S", "2e", 0.1365, 0.25, 0.6499], ["S", "2e", 0.3421, 0.25, 0.0162], ["S", "2e", 0.4699, 0.25, 0.2478], ["S", "2e", 0.7242, 0.25, 0.5868]], "relaxed_in": "r²SCAN+rVV10", "before_relaxation": {"source": "a calculated one from the Alexandria database", "space_group": "P2_1/m", "cell": {"a": 9.387, "b": 3.388, "c": 9.923, "beta": 113.67}, "sites": [["Cr", "2e", 0.0654, 0.25, 0.3983], ["Nb", "2e", 0.7906, 0.25, 0.867], ["S", "2e", 0.0108, 0.25, 0.134], ["S", "2e", 0.1275, 0.25, 0.646], ["S", "2e", 0.3255, 0.25, 0.0132], ["S", "2e", 0.4292, 0.25, 0.2388], ["S", "2e", 0.7551, 0.25, 0.5952]]}}, "values": {"formation_energy_eV_per_atom": -0.931, "energy_above_hull_meV_per_atom": 4, "cohesive_energy_eV_per_atom": 4.63, "band_gap_eV": 0.0, "states_at_fermi_level_per_eV_per_atom": 0.25, "unenhanced_sommerfeld_coefficient_mJ_per_K2_per_mol_of_atoms": 0.58, "density_g_per_cm3": 3.86, "volume_Å3_per_atom": 18.74, "magnetic_order": "ferromagnetic", "kind_of_order_is_decided_in_this_method": false, "net_moment_μB_per_formula_unit": 2.67, "dimensions_of_bonding": 2, "is_polar": false, "nearest_neighbours_Å": {"S–S": 2.06, "Cr–S": 2.31, "Nb–S": 2.5}, "neighbours": {"Cr": "6 S (1 at 2.31, 4 at 2.39 and 1 at 2.43 Å) [CrS₆ octahedron, angles 83 to 97°]", "Nb": "8 S at 2.50 to 2.61 Å", "S1": "1 Cr at 2.43 Å and 3 Nb (2 at 2.50 and 1 at 2.61 Å)", "S2": "3 Cr (1 at 2.31 and 2 at 2.39 Å)", "S3 and S4": "1 S at 2.06 Å and 2 Nb at 2.53 Å", "S5": "2 Cr at 2.39 Å and 1 Nb at 2.56 Å"}, "shortest_distances_of_other_pairs_Å": {"Cr–Cr": 3.32, "Nb–Nb": 3.39, "Cr–Nb": 3.78}, "lowest_mixture_of_other_formulas": [{"formula": "NbS3", "space_group": "P2_1/m", "share_of_atoms": 0.571, "formation_energy_eV_per_atom": -0.973, "structure_is_from": "the Materials Project"}, {"formula": "Cr2S3", "space_group": "R-3", "share_of_atoms": 0.357, "formation_energy_eV_per_atom": -1.059, "structure_is_from": "the Materials Project"}, {"formula": "S", "share_of_atoms": 0.071}], "energy_above_that_mixture_meV_per_atom": 4}, "notes_on_the_results": {"notes": ["Through its 6 S, Cr shares edges with 4 Cr and 2 Nb, and a corner with 1 Nb. Through its 8 S, Nb shares faces with 2 Nb, edges with 2 Cr and 2 Nb, and a corner with 1 Cr.", "The strongest bonds, judged by their lengths, form layers, and the shortest contact between those is S–S at 3.10 Å.", "The magnetic order is undecided, since the lowest states are too close to rank with confidence.", "Its electrons could fill whole bands, but these overlap the next by at least 0.71 eV."]}, "run_times": {"relaxation_and_ground_state": ["The learned potential PET-OMat, first guess at the structure, which DFT may not use (14 atoms): 9 s on 4 vCPUs (AMD EPYC).", "r²SCAN+rVV10 single point (14 atoms, 40 k-points, spin-polarised): 15 s on 4 vCPUs (AMD EPYC).", "r²SCAN+rVV10 single point, 22 runs (light settings): from 8 s (14 atoms, 168 k-points) to 82 s (56 atoms, 50 k-points, spin-polarised) on 16 vCPUs (AMD EPYC), summing to 7.3 min.", "r²SCAN+rVV10 relaxation, 5 runs (spin-polarised): from 20 s (14 atoms, 144 k-points, 5 steps) to 49 s (28 atoms, 192 k-points, 3 steps) on 16 vCPUs (AMD EPYC), summing to 2.6 min.", "r²SCAN+rVV10 single point with band energies (14 atoms, 384 k-points, bands at 268 k-points, spin-polarised): 51 s on 16 vCPUs (AMD EPYC).", "Together these used 2.9 vCPU-hours."]}}